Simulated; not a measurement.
{"what": "The passage of one Au atom through graphene with a Stone–Wales defect.", "series": ["Metals through graphene with a Stone–Wales defect (the metal changes)", "Au through openings in graphene (the opening changes)", "Au through sheets with a Stone–Wales defect (the sheet changes)"], "method": "Plane-wave PAW DFT in our DFT code, with a smooth cutoff about 420 eV, Gaussian smearing of 0.05 eV, a dipole correction and a search for lower electronic states at each minimum and top. Structures, and every value that names no other method, are from r²SCAN+rVV10 on a shifted 2×2 k-mesh, at its own lattice constant. The values of HSE06+rVV10, rev-vdW-DF2, RPBE are single points at those structures, and not their own minima or saddles. HSE06's rVV10 has our DFT code's own fitted damping. RPBE has no dispersion. Each value under energies includes the change that r²SCAN+rVV10 gave on a shifted 4×4 k-mesh. The periodic cell is neutral, with one guest, and the sheet free-standing, with no substrate, metal film or field. Energies are static, with no zero-point or thermal terms, and with collinear spin and no spin–orbit coupling.", "search": "The learned potential PET-MAD-S 1.6 proposed the structures: it dropped the atom on up to ten spots of each face (or of one, where they're alike) and put it at 16 random places in the sheet, all within 2.5 Å of the defect's middle, and relaxed 11 ways through, of which 2 had their minima relaxed in DFT. The minima and tops given here were then relaxed in r²SCAN+rVV10, with every atom free and the cell fixed, the tops by a climbing elastic band. The atom was also dropped into the widest channel in r²SCAN+rVV10 itself. The path is the lowest over all those hops, which may be joined through copies by symmetry. Hops that looked far lower than the highest weren't climbed. No path was tried on which the atom stays behind in place of one of the sheet's, so a lower route may exist.", "lab_check": "The barriers are unchecked, as we found no measured one for a metal's passage through a known opening. Against related measurements, mostly on supported sheets or bulk crystals, r²SCAN+rVV10 missed two of our marks. Taking a top under the free atom's energy plus 0.3 eV as passable, it gave 4 of 5 reported outcomes (3 of them inferred with DFT's help), but not the only one that was blocked, Au at bilayer silica. For K on graphene it gave a binding 46% (0.46 eV) stronger, and a height just over 7% lower, than those on graphite, against marks of 25% and 7%. It met our marks on 6 bond lengths in graphene's holes (1.2% off on average; 4 are EXAFS fits of N-doped carbon powders) and on adatoms' sites and magnetism (5 of 6 right, but not Co's site).", "known_errors": "The search can miss a lower path or minimum. A second one, with other random starts and twice the effort, moved 5 of 58 random cases' barriers by over 0.1 eV: one down by 0.4 eV (53%), and four up by 8 to 14%. Another learned potential led DFT to a barrier over 0.1 eV lower in 2 of 27 (by 4 to 5%), and to such a deeper minimum in 1 of 28 (by 7% of its binding). Cells about twice as large moved 10 barriers by 0.05 eV on average (1.5% of their mean, but 45% of the smallest), and their binding energies by up to 7%, though the cases that depend most on the k-mesh weren't among them. In 4 cases VASP, on the same structures, differed by up to 0.02 eV in the barrier (at most 8%) and up to 0.13 eV in the binding energy (29% of that one).", "definitions": "A minimum counts if the guest has pulled none of the sheet's atoms from its place and lies within 3.3 Å of the defect's axis, or else only where no other was found. A landing is the lowest such one that an atom dropped from that side relaxed into, which can lie within the sheet, or at which the proposed paths stopped at over 0.5 Å from the middle on that side, if the way from there has the same top. A barrier is the path's top over that landing, so it leaves out the energy to get away again afterwards. The binding energy is the free atom's and the empty sheet's, less that of the deepest minimum that counts, which needn't lie on the path. A height is over the sheet's middle plane, as that lies about the atom. The solid metal is fcc Au.", "empty_sheet": {"cell": "C72", "unstrained_lattice_constant_A": 2.455, "faces_are_alike": true, "widest_straight_channel_radius_to_the_nuclei_A": 1.5, "buckling_A": 1.22, "cell_moment_muB": {"r²SCAN+rVV10": 0.0, "HSE06+rVV10": 0.0, "rev-vdW-DF2": 0.0, "RPBE": 0.0}, "work_function_of_the_upper_face_eV": 4.31, "about": "This is the lowest form that was found from starts near the plain cut. One whose atoms have hopped to other sites could be lower.", "largest_move_as_the_opening_relaxed_A": 0.65}, "free_atom_moment_muB": {"r²SCAN+rVV10": 1.0, "HSE06+rVV10": 1.0, "rev-vdW-DF2": 1.0, "RPBE": 1.0}, "outcome": "In the atom's deepest minimum the rotated bond has turned back, so the defect is gone, which gains the sheet alone 5.3 eV in r²SCAN+rVV10. The lowest path that was found goes by way of that healed sheet, so its top is no barrier for passing through the defect, and neither that nor a binding energy is given.", "landing_from_above": {"height_A": 2.43, "nearest_neighbours_A": {"C": [2.36]}, "guest_hirshfeld_moment_muB": 0.78, "guest_bader_charge_e": -0.07, "sheet_bonds_opened": ["C–C from 1.47 to 2.46 Å", "C–C from 1.47 to 2.48 Å"], "sheet_bonds_made": ["C–C from 2.45 to 1.43 Å", "C–C from 2.45 to 1.41 Å"], "largest_move_of_a_sheet_atom_A": 1.01, "cell_moment_muB": {"r²SCAN+rVV10": 1.0, "HSE06+rVV10": 1.0, "rev-vdW-DF2": 1.0, "RPBE": 1.0}, "work_function_of_the_upper_face_eV": 4.62}, "top_of_the_path": {"height_A": 2.09, "nearest_neighbours_A": {"C": [2.04, 2.17]}, "guest_hirshfeld_moment_muB": 0.02, "guest_bader_charge_e": 0.18, "sheet_bonds_opened": ["C–C from 1.47 to 2.46 Å", "C–C from 1.47 to 2.64 Å"], "largest_move_of_a_sheet_atom_A": 1.71, "cell_moment_muB": {"r²SCAN+rVV10": 1.0, "HSE06+rVV10": 1.0, "rev-vdW-DF2": 1.0, "RPBE": 1.0}, "work_function_of_the_upper_face_eV": 4.38, "energy_of_bending_the_sheet_alone_eV": 7.08}, "path": {"about": "From above to below, in r²SCAN+rVV10, without the finer mesh. Energies count from the landing from above, and the images' include the smearing's entropy.", "steps": [{"minimum_eV": 0.0, "height_A": 2.43, "nearest_neighbours_A": {"C": [2.36]}}, {"hop": "climbed", "top_eV": 9.27, "images_height_A": [2.43, 2.45, 2.43, 2.43, 2.43, 2.45, 2.26, 2.09, 1.88], "images_eV": [0.0, 0.03, 0.0, 0.01, 0.0, 0.03, 0.75, 9.27, 9.14], "images_cell_moment_muB": [1.0, 1.0, 1.0, 1.0, 1.0, 1.0, 1.0, 1.0, 1.0]}, {"minimum_eV": 9.14, "height_A": 1.88, "nearest_neighbours_A": {"C": [1.98, 2.08]}}, {"hop": "climbed", "top_eV": 9.27, "images_height_A": [1.88, 2.09, 2.17, 2.18, 2.28, 2.41, 2.43, 2.45, 2.43], "images_eV": [9.14, 9.27, 7.28, 3.3, 0.49, 0.05, 0.0, 0.03, 0.0], "images_cell_moment_muB": [1.0, 1.0, 1.0, 1.0, 1.0, 1.0, 1.0, 1.0, 1.0]}, {"minimum_eV": 0.0, "height_A": 2.43, "nearest_neighbours_A": {"C": [2.37]}}, {"hop": "not climbed, as it looked far lower than the highest"}, {"minimum_eV": 4.99, "height_A": 2.45, "nearest_neighbours_A": {"C": [2.16]}}, {"hop": "a copy of another by symmetry", "top_eV": 10.15, "images_height_A": [2.45, 2.41, 2.38, 2.25, 2.09, 1.86, 1.1], "images_eV": [4.99, 5.05, 5.21, 6.83, 10.15, 10.11, 8.49], "images_cell_moment_muB": [1.0, 1.0, 1.0, 1.0, 1.0, 1.0, 1.0]}, {"minimum_eV": 8.49, "height_A": 1.1, "nearest_neighbours_A": {"C": [1.99, 1.99, 2.01, 2.01]}}, {"hop": "a copy of another by symmetry", "top_eV": 9.8, "images_height_A": [1.1, 0.28, -0.62, -1.09, -1.63, -1.89], "images_eV": [8.49, 9.8, 9.57, 9.47, 9.36, 9.15], "images_cell_moment_muB": [1.0, 1.0, 1.0, 1.0, 1.0, 1.0]}, {"minimum_eV": 9.15, "height_A": -1.89, "nearest_neighbours_A": {"C": [1.98, 2.07]}}, {"hop": "a copy of another by symmetry", "top_eV": 9.58, "images_height_A": [-1.89, -1.5, -0.91, -1.34, -1.78, -2.04, -2.17, -2.29, -2.43], "images_eV": [9.15, 9.43, 9.58, 9.45, 9.23, 9.23, 6.28, 0.47, 0.0], "images_cell_moment_muB": [1.0, 1.0, 1.0, 1.0, 1.0, 1.0, 1.0, 1.0, 1.0]}, {"minimum_eV": 0.0, "height_A": -2.43, "nearest_neighbours_A": {"C": [2.36]}}], "crosses_this_far_from_the_axis_A": 0.3, "higher_paths_tops_eV": [11.27]}, "structures": {"about": "Cartesian positions in Å, from r²SCAN+rVV10, of the guest and of 24 of the sheet's atoms about its way.", "cell": [[14.728, 0.0, 0.0], [-7.364, 12.755, 0.0], [0.0, 0.0, 14.0]], "empty": ["C -0.31 -0.54 -0.22", "C 0.31 0.54 0.22", "C -1.68 2.41 0.21", "C -0.36 1.84 0.38", "C -1.77 3.87 0.25", "C 1.77 -3.87 -0.25", "C 0.36 -1.84 -0.38", "C 1.68 -2.41 -0.21", "C 1.77 0.61 0.38", "C 2.93 -0.25 0.21", "C 0.72 2.67 0.61", "C 1.95 1.96 0.61", "C 0.66 4.04 0.56", "C 2.92 -1.69 0.00", "C 4.18 -2.41 0.00", "C 4.24 0.40 0.25", "C 3.17 2.60 0.56", "C 4.34 1.82 0.37", "C -2.93 0.25 -0.21", "C -1.77 -0.61 -0.38", "C -2.92 1.69 0.00", "C -0.66 -4.04 -0.55", "C -1.95 -1.96 -0.61", "C -0.72 -2.67 -0.61"], "landing_from_above": ["Au 0.62 -0.36 2.51", "C 0.61 -0.35 0.14", "C -0.62 0.36 0.06", "C -1.84 2.48 0.00", "C -0.62 1.77 0.03", "C -1.84 3.90 -0.01", "C 1.84 -3.90 0.00", "C 0.61 -1.78 0.06", "C 1.84 -2.48 0.02", "C 1.85 0.36 0.06", "C 3.07 -0.35 0.02", "C 0.61 2.48 0.02", "C 1.84 1.77 0.03", "C 0.61 3.90 0.00", "C 3.07 -1.77 0.02", "C 4.30 -2.48 0.00", "C 4.30 0.36 0.00", "C 3.07 2.48 0.00", "C 4.30 1.77 0.00", "C -3.07 0.36 0.00", "C -1.85 -0.35 0.03", "C -3.07 1.77 0.00", "C -0.61 -3.90 0.00", "C -1.84 -1.77 0.02", "C -0.62 -2.48 0.03"], "top_of_the_path": ["Au 1.35 0.47 2.72", "C -0.93 -0.24 1.35", "C -0.38 0.87 1.71", "C -1.79 2.50 0.51", "C -0.49 2.00 0.88", "C -1.81 3.89 0.17", "C 1.84 -3.90 0.05", "C 0.57 -1.87 0.27", "C 1.82 -2.48 0.24", "C 2.00 0.46 0.64", "C 3.12 -0.33 0.33", "C 0.69 2.59 0.39", "C 1.92 1.83 0.34", "C 0.65 3.94 0.00", "C 3.08 -1.76 0.26", "C 4.29 -2.47 0.07", "C 4.33 0.36 0.07", "C 3.11 2.50 -0.03", "C 4.33 1.78 -0.05", "C -3.10 0.29 0.36", "C -1.97 -0.57 0.55", "C -3.02 1.73 0.43", "C -0.60 -3.93 -0.20", "C -1.90 -1.87 0.01", "C -0.63 -2.53 0.01"]}, "run_times": ["relaxation with r²SCAN+rVV10 in our DFT code (2 atoms): 4 s on 8 vCPUs (AMD EPYC).", "starting structures, relaxed by the learned potential PET-MAD-S 1.6 (72 atoms): 119 s on 4 vCPUs (AMD EPYC).", "r²SCAN+rVV10 relaxations in our DFT code, with searches for lower electronic states, 17 runs (72 to 73 atoms): 77 to 712 s each on 16 vCPUs (AMD EPYC, Intel Xeon).", "a search for resting places and paths, by the learned potential PET-MAD-S 1.6 (73 atoms): 1,695 s on 8 vCPUs (Intel Xeon).", "r²SCAN+rVV10 climbing elastic band in our DFT code, with a search for lower electronic states at its top, 7 runs (73 atoms): 954 to 1,677 s each on 16 vCPUs (AMD EPYC, Intel Xeon).", "single points in our DFT code, with searches for lower electronic states, by r²SCAN+rVV10, rev-vdW-DF2, RPBE, 4 runs (1 to 73 atoms): 47 to 466 s each on 16 vCPUs (AMD EPYC).", "HSE06+rVV10 single point in our DFT code, started from r²SCAN+rVV10's, with searches for lower electronic states, 4 runs (1 to 73 atoms): 10 to 28 s each on one H200.", "single points in our DFT code, with searches for lower electronic states, by r²SCAN+rVV10 (72 atoms): 201 s on 16 vCPUs (AMD EPYC).", "r²SCAN+rVV10 relaxation of the solid metal in our DFT code (1 atoms): 17 s on 8 vCPUs (AMD EPYC)."]}